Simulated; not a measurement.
{"material": "amorphous SiO₂/largely crystalline HfO₂ with an oxide layer of 50% Al and 50% Tm", "family": "dipole layers between amorphous silica and largely crystalline hafnia", "design": {"dopant": "Tm", "codopant": "Al", "share": 50}, "added_cations_1e14_per_cm2": {"Al": 3.63, "Tm": 3.63}, "method": "Learned potentials made this structure. NEP89 quenched the two films, and PET-MAD relaxed them, and then, with every mass set to 25 u, melted the middle of the stack at 5000 K, held it at 3200 K for 4.5 ps, cooled it to 1400 K in 9 ps and then to 100 K, and relaxed it. r²SCAN in our DFT code at 500 eV (PAW, Γ point, dipole correction) then relaxed it for up to 12 steps, towards 0.12 eV/Å. Atoms tagged 0 stayed where the potentials put them, and those tagged 2 moved as one body. The undoped stacks' and crystalline oxides' values were calculated beforehand in our DFT code, with the same PAW files. A threshold shift is the vacuum step of a blank, which is the same stack with a layer of HfO₂, less this stack's. The learned potential is poor for open 4f shells, so it melted Lu in place of Tm, and only the DFT relaxation tells the two apart. There Tm is trivalent, with its 4f electrons held in the core, so their levels are left out of the gap.", "check_against_measurements": "This method missed its check: for six elements, differences between mean shifts were 0.32 V off, where 0.25 was allowed and predicting no change gives 0.44. That supports a large change's direction, and not its size. The other quantities are unchecked. Measured with Al alone, in other stacks: +40 mV for each 10¹⁴/cm² (Suarez-Segovia et al., IEEE Electron Device Letters), and +0.12 V for 0.56 nm of its oxide (Zheng et al., IEEE Transactions on Electron Devices, 2022). No measured shift was compared for Tm.", "limits": "There is no silicon channel, gate metal or fixed charge, and the layer was put at the interface by hand. The potentials have no explicit long-range electrostatics. PET-MAD's energies favour large dipoles more than r²SCAN's do, so it probably exaggerates differences between layers. The slab's free faces can set its gap. The melt's height is fixed by an assumed volume for each oxide, which the added thickness mostly repeats.", "note": "This is one small glass. Its step scatters from glass to glass by 0.6 to 1.2 V, depending on the layer, so only the mean of many is a prediction. A state's shares are as our DFT code divides it among the atoms, and another division would give other shares.", "caution": "Some of these results are doubtful; see the notes after them.", "zero_of_the_shifts": "The blank only adds HfO₂ to HfO₂, which should shift nothing, yet its vacuum step lies 0.26 ± 0.05 V from that of the stack with no layer, for an unknown cause. So the zero of these shifts is unsure by about that much, and those from the blank were mostly more negative than the measured ones. This layer's mean shift is negative from the blank and positive from the stack with no layer, so the calculation doesn't show which way it moves a threshold.", "threshold_shift_of_all_cells_V": {"mean": -0.088, "standard_error": 0.086, "cells": 127, "mean_from_the_stack_with_no_layer": 0.173}, "r2SCAN": {"vacuum_step_hafnia_less_silica_eV": -0.775, "slab_gap_eV": 4.014, "highest_filled_state_shares": {"Si": 0.02, "O": 0.95, "Hf": 0.0, "Tm": 0.01, "Al": 0.01}, "lowest_empty_state_shares": {"Si": 0.02, "O": 0.41, "Hf": 0.55, "Tm": 0.02, "Al": 0.0}, "threshold_shift_V": 0.379, "largest_force_left_eV_per_angstrom": 0.083, "dopants": {"Al": {"effective_coordination_number": 4.52, "oxygen_bond_angstrom": 1.84, "share_of_its_oxygens_on_Si": 0.56, "share_of_its_oxygens_on_Hf": 0.5}, "Tm": {"effective_coordination_number": 4.8, "oxygen_bond_angstrom": 2.199, "share_of_its_oxygens_on_Si": 0.56, "share_of_its_oxygens_on_Hf": 0.5}}, "Si_O_Si_bridges": 38, "oxygens_on_one_Si": 20, "O_O_bonds": 0}, "structure_from_the_learned_potentials": {"cell_angstrom": [10.5, 10.5, 30.0], "elements": "Si O O Si Si Si Si O O Si Si O Si O O O O O O Si O O Si O O O O Si O Si O Si O O O O O O Si O O O Si O Si O Si Si O Si O Si Si O O Si O O O O O O O Si O Si O O O O O O O O O O Hf O O O O O O Hf Hf O Hf Hf Hf Hf O Hf O O Hf Hf Hf O O O O O O Hf Hf O O O O O O O Hf O O Hf O O O O O Hf O Hf O O O O O O O Hf O Hf O Hf Hf O O O Hf O Hf Hf Tm O O Al Tm O O Tm O Al O O O O Al Al O O O Tm", "tags": "11100111110010101000110110011010100010101011100001110010100110110111010111121121121111111211121121112122112111212211122121112212122112112111221111111111111111111111", "positions_angstrom": [[9.519, 0.752, 13.793], [3.341, 4.418, 10.791], [4.331, 8.497, 16.061], [3.596, 3.694, 6.736], [5.059, 10.08, 8.555], [5.874, 5.068, 13.672], [1.887, 7.117, 17.018], [1.248, 1.537, 17.078], [4.002, 8.868, 13.425], [2.847, 8.444, 12.324], [6.963, 6.134, 8.323], [6.933, 4.547, 8.613], [9.265, 10.172, 11.046], [4.485, 0.013, 5.345], [5.651, 3.51, 13.972], [4.47, 0.942, 7.859], [0.344, 1.212, 14.627], [0.477, 1.61, 8.002], [4.698, 9.013, 7.408], [1.615, 8.083, 7.194], [2.763, 5.174, 13.325], [10.363, 6.025, 9.413], [4.222, 6.594, 6.688], [9.093, 3.849, 10.151], [6.795, 2.961, 10.954], [10.227, 4.294, 7.345], [6.672, 10.283, 8.722], [3.386, 0.531, 10.933], [1.237, 8.341, 16.146], [5.058, 1.201, 6.342], [7.514, 5.35, 13.462], [3.952, 9.093, 5.944], [10.235, 0.13, 9.866], [4.401, 7.62, 5.408], [2.312, 8.982, 5.985], [0.42, 6.954, 7.122], [2.424, 9.708, 11.402], [8.428, 6.353, 7.62], [2.995, 3.414, 9.579], [5.656, 6.439, 7.431], [1.754, 8.01, 13.528], [4.059, 3.789, 8.283], [1.694, 1.285, 15.543], [0.358, 5.065, 11.839], [7.608, 3.384, 9.622], [4.502, 2.638, 5.891], [7.608, 0.792, 7.823], [0.862, 3.185, 7.82], [8.03, 2.126, 8.694], [7.843, 7.476, 10.874], [0.441, 4.649, 14.855], [9.784, 5.193, 10.658], [9.959, 5.845, 7.861], [2.048, 3.235, 6.719], [8.922, 8.627, 10.655], [10.395, 0.1, 8.256], [6.87, 7.152, 9.629], [1.39, 3.783, 9.246], [3.802, 5.15, 6.087], [4.446, 10.1, 10.054], [3.738, 1.256, 12.301], [8.996, 0.065, 7.394], [8.596, 6.117, 11.259], [3.619, 5.499, 11.949], [0.916, 9.347, 7.995], [7.968, 6.902, 13.605], [2.962, 1.81, 9.965], [7.194, 7.802, 12.388], [6.688, 1.162, 6.507], [3.139, 7.04, 11.534], [2.917, 7.122, 7.603], [5.2, 5.457, 12.224], [3.773, 0.023, 20.645], [1.472, 3.534, 20.071], [0.561, 8.761, 19.787], [6.751, 0.305, 24.655], [7.619, 5.686, 17.579], [6.202, 0.71, 13.13], [8.681, 6.082, 23.015], [10.261, 5.796, 19.696], [2.597, 2.58, 15.046], [9.945, 4.041, 22.273], [6.658, 4.014, 18.522], [4.624, 4.036, 18.31], [0.892, 5.97, 13.445], [4.34, 1.86, 17.717], [2.516, 1.701, 18.722], [5.362, 7.094, 19.867], [0.22, 2.387, 21.305], [5.279, 5.882, 23.524], [6.766, 0.504, 17.969], [5.581, 2.343, 21.682], [2.67, 7.544, 18.329], [3.592, 9.473, 23.483], [6.628, 10.236, 19.927], [10.325, 5.982, 21.721], [7.618, 7.66, 22.309], [4.071, 2.774, 20.174], [9.614, 2.676, 19.548], [2.368, 3.684, 17.826], [6.663, 4.883, 24.498], [2.874, 10.284, 18.08], [0.383, 7.583, 22.779], [5.511, 9.924, 23.464], [2.555, 9.095, 19.659], [9.152, 7.628, 20.972], [7.425, 2.748, 22.565], [6.103, 6.193, 21.654], [4.285, 4.585, 16.394], [3.46, 7.794, 20.995], [2.003, 2.545, 22.399], [2.764, 0.071, 15.235], [2.755, 0.617, 22.227], [6.077, 7.952, 23.635], [8.26, 1.946, 16.485], [9.154, 8.203, 18.908], [4.108, 5.312, 19.821], [6.397, 0.337, 21.847], [4.637, 4.169, 22.501], [5.189, 9.042, 18.816], [3.525, 6.613, 24.027], [3.005, 4.225, 21.338], [6.29, 8.549, 21.016], [7.92, 2.438, 18.465], [8.56, 9.339, 22.926], [9.904, 0.873, 22.37], [8.633, 2.093, 13.42], [8.916, 2.469, 24.604], [6.729, 1.865, 20.031], [1.852, 5.708, 21.992], [4.472, 1.359, 23.051], [0.334, 4.352, 18.58], [7.512, 7.82, 14.87], [8.193, 0.998, 23.485], [8.783, 9.509, 17.276], [10.171, 9.379, 21.669], [8.318, 4.124, 23.7], [8.584, 9.908, 19.994], [1.403, 0.855, 20.336], [1.077, 5.72, 17.205], [2.475, 7.74, 22.782], [1.47, 9.672, 22.531], [2.36, 4.399, 15.902], [4.786, 10.272, 17.268], [4.576, 1.738, 14.077], [8.644, 10.282, 14.791], [7.939, 0.506, 11.141], [4.67, 6.569, 16.164], [6.074, 9.244, 13.92], [7.336, 4.936, 15.859], [2.854, 6.524, 15.785], [8.79, 3.645, 15.226], [9.118, 4.138, 17.521], [7.736, 0.245, 16.393], [6.011, 0.069, 15.636], [5.339, 6.286, 14.594], [9.591, 7.004, 13.764], [7.389, 7.155, 19.111], [2.83, 8.765, 14.985], [7.246, 1.724, 12.138], [5.48, 6.279, 17.762], [9.986, 10.339, 12.528], [9.199, 6.974, 17.235], [9.531, 8.371, 15.641]]}, "structure_after_r2SCAN": {"cell_angstrom": [10.5, 10.5, 30.0], "elements": "Si O O Si Si Si Si O O Si Si O Si O O O O O O Si O O Si O O O O Si O Si O Si O O O O O O Si O O O Si O Si O Si Si O Si O Si Si O O Si O O O O O O O Si O Si O O O O O O O O O O Hf O O O O O O Hf Hf O Hf Hf Hf Hf O Hf O O Hf Hf Hf O O O O O O Hf Hf O O O O O O O Hf O O Hf O O O O O Hf O Hf O O O O O O O Hf O Hf O Hf Hf O O O Hf O Hf Hf Tm O O Al Tm O O Tm O Al O O O O Al Al O O O Tm", "tags": "11100111110010101000110110011010100010101011100001110010100110110111010111121121121111111211121121112122112111212211122121112212122112112111221111111111111111111111", "positions_angstrom": [[9.461, 0.756, 13.75], [3.333, 4.42, 10.767], [4.259, 8.487, 15.986], [3.596, 3.694, 6.736], [5.059, 10.08, 8.555], [5.842, 5.082, 13.624], [1.81, 7.11, 16.938], [1.17, 1.553, 17.017], [3.94, 8.889, 13.348], [2.791, 8.447, 12.252], [6.963, 6.134, 8.323], [6.933, 4.547, 8.613], [9.266, 10.17, 11.019], [4.485, 0.013, 5.345], [5.633, 3.523, 13.935], [4.47, 0.942, 7.859], [0.282, 1.206, 14.585], [0.477, 1.61, 8.002], [4.698, 9.013, 7.408], [1.615, 8.083, 7.194], [2.739, 5.188, 13.276], [10.378, 6.026, 9.408], [4.222, 6.594, 6.688], [9.086, 3.842, 10.135], [6.769, 2.967, 10.929], [10.227, 4.294, 7.345], [6.672, 10.283, 8.722], [3.34, 0.525, 10.904], [1.175, 8.334, 16.061], [5.058, 1.201, 6.342], [7.48, 5.352, 13.395], [3.952, 9.093, 5.944], [10.26, 0.137, 9.866], [4.401, 7.62, 5.408], [2.312, 8.982, 5.985], [0.42, 6.954, 7.122], [2.362, 9.703, 11.323], [8.428, 6.353, 7.62], [2.991, 3.412, 9.567], [5.656, 6.439, 7.431], [1.701, 8.009, 13.452], [4.059, 3.789, 8.283], [1.632, 1.28, 15.493], [0.339, 5.043, 11.821], [7.598, 3.386, 9.61], [4.502, 2.638, 5.891], [7.608, 0.792, 7.823], [0.862, 3.185, 7.82], [8.03, 2.126, 8.694], [7.85, 7.483, 10.836], [0.396, 4.625, 14.8], [9.778, 5.185, 10.635], [9.959, 5.845, 7.861], [2.048, 3.235, 6.719], [8.935, 8.627, 10.612], [10.395, 0.1, 8.256], [6.86, 7.168, 9.608], [1.39, 3.783, 9.246], [3.802, 5.15, 6.087], [4.435, 10.102, 10.049], [3.652, 1.226, 12.293], [8.996, 0.065, 7.394], [8.594, 6.121, 11.221], [3.6, 5.514, 11.909], [0.916, 9.347, 7.995], [7.941, 6.899, 13.558], [2.957, 1.813, 9.941], [7.187, 7.81, 12.335], [6.688, 1.162, 6.507], [3.119, 7.047, 11.47], [2.917, 7.122, 7.603], [5.183, 5.462, 12.168], [3.687, 0.034, 20.56], [1.382, 3.54, 19.982], [0.453, 8.785, 19.699], [6.659, 0.321, 24.564], [7.546, 5.691, 17.525], [6.148, 0.702, 13.03], [8.589, 6.098, 22.924], [10.141, 5.773, 19.617], [2.546, 2.562, 14.995], [9.853, 4.057, 22.183], [6.573, 4.005, 18.418], [4.54, 4.032, 18.229], [0.859, 5.959, 13.413], [4.259, 1.86, 17.642], [2.45, 1.716, 18.668], [5.267, 7.102, 19.783], [0.123, 2.406, 21.225], [5.187, 5.898, 23.434], [6.651, 0.515, 17.889], [5.489, 2.364, 21.599], [2.578, 7.557, 18.252], [3.5, 9.489, 23.392], [6.51, 10.248, 19.846], [10.229, 5.995, 21.638], [7.526, 7.676, 22.218], [3.971, 2.776, 20.09], [9.521, 2.675, 19.47], [2.309, 3.688, 17.756], [6.571, 4.899, 24.408], [2.778, 10.299, 18.01], [0.291, 7.599, 22.688], [5.419, 9.94, 23.374], [2.448, 9.108, 19.578], [9.06, 7.64, 20.889], [7.333, 2.764, 22.474], [6.014, 6.195, 21.56], [4.225, 4.591, 16.313], [3.372, 7.814, 20.911], [1.911, 2.561, 22.309], [2.695, 0.059, 15.2], [2.663, 0.633, 22.136], [5.985, 7.968, 23.544], [8.141, 1.962, 16.399], [9.05, 8.222, 18.832], [4.021, 5.312, 19.737], [6.304, 0.353, 21.757], [4.545, 4.185, 22.411], [5.078, 9.034, 18.725], [3.433, 6.629, 23.936], [2.906, 4.24, 21.254], [6.189, 8.563, 20.933], [7.831, 2.429, 18.392], [8.468, 9.355, 22.835], [9.812, 0.889, 22.279], [8.587, 2.092, 13.355], [8.824, 2.485, 24.513], [6.621, 1.888, 19.944], [1.76, 5.724, 21.901], [4.38, 1.375, 22.96], [0.239, 4.351, 18.498], [7.473, 7.822, 14.81], [8.101, 1.014, 23.394], [8.655, 9.526, 17.202], [10.079, 9.388, 21.592], [8.225, 4.14, 23.609], [8.46, 9.922, 19.914], [1.323, 0.871, 20.266], [1.009, 5.716, 17.147], [2.383, 7.756, 22.692], [1.378, 9.688, 22.44], [2.299, 4.38, 15.843], [4.681, 10.263, 17.186], [4.554, 1.73, 14.045], [8.559, 10.301, 14.734], [7.942, 0.507, 11.092], [4.599, 6.56, 16.087], [6.028, 9.231, 13.844], [7.265, 4.997, 15.789], [2.78, 6.512, 15.714], [8.703, 3.671, 15.152], [9.025, 4.133, 17.437], [7.622, 0.261, 16.32], [5.913, 0.092, 15.546], [5.281, 6.31, 14.518], [9.562, 6.994, 13.723], [7.308, 7.157, 19.048], [2.778, 8.763, 14.906], [7.216, 1.71, 12.077], [5.406, 6.294, 17.684], [9.955, 10.326, 12.511], [9.134, 6.993, 17.172], [9.469, 8.4, 15.588]]}, "notes_on_the_results": {"known_limit": "Where our DFT code holds a lanthanide's 4f shell in the core, it uses pslibrary's PAW files with an added f projector. That projector was set by agreement with VASP, so a repeat in VASP isn't wholly independent. "}, "run_times": ["melt and quench of 2 cells with the learned potential PET-MAD, 64 runs (164 atoms): 3,037 to 5,929 s each on 4 vCPUs (AMD EPYC, Intel Xeon).", "r²SCAN relaxation in our DFT code, 127 runs (164 atoms): 94 to 840 s each on 16 vCPUs (AMD EPYC, Intel Xeon).", "HSE06 single point in our DFT code, 4 runs (164 atoms): 530 to 1,198 s each on 16 vCPUs (AMD EPYC, Intel Xeon)."]}